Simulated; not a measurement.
{"formula": "Ag2CuSiSe4", "space_group": "I-4", "property": "optical response and colour of a metal", "method": {"name": "r²SCAN", "program": "dft", "known_error": "In our tests on 21 metals, its reflectance near 633 nm missed the measured one by 4 percentage points in the median, but by 19 to 28 in copper, TiN and AuAl₂, and in an earlier test by 38 in VN."}, "notes": ["The spectrum is that of independent particles, without local fields or spin–orbit coupling. The free electrons' damping isn't calculated, but taken as 0.1 eV. The transitions between bands are smeared by 0.1 eV, and their lifetimes, which would smooth peaks and dips, are left out.", "A reflectance is a flat surface's at normal incidence, and the colour is that of its mirror reflection in daylight. They and ε are means over polarisations. The film is free-standing and has that mean ε, and the sunlight is AM1.5G. The sphere is far smaller than the wavelength, and a value for a range is a mean over photon energy.", "r²SCAN puts the filled d bands of Ag too high, so any transitions from them begin too low, in a true metal by some tenths of an eV.", "The lowest plasmon is taken as the first energy at which ε₁ rises through zero with an ε₂ under 2, or under 5 if that zero is sharp. The strongest peak of energy loss can lie far higher."], "structure": {"cell": {"a": 5.869, "c": 10.854}, "sites": [["Ag", "2a", 0, 0, 0], ["Ag", "2c", 0, 0.5, 0.25], ["Cu", "2b", 0, 0, 0.5], ["Si", "2d", 0, 0.5, 0.75], ["Se", "8g", 0.2085, 0.2592, 0.6273]], "relaxed_in": "r²SCAN", "starting_structure": "a calculated one from the Alexandria database"}, "values": {"unscreened_plasma_energy_of_free_electrons_eV": 2.23, "least_unscreened_plasma_energy_over_polarisations_eV": 2.08, "polarisation_of_plasmon_and_onset": "none, as they are those of the mean ε", "lowest_plasmon_eV": 1.35, "interband_onset_eV": null, "width_of_clear_window_above_plasmon_eV": 0.0, "reflectance_percent": {"450 nm": 24, "550 nm": 17, "633 nm": 13, "650 nm": 12}, "permittivity_at_633_nm": {"ε1": 4.3, "ε2": 0.77}, "interband_ε2": {"0.5 eV": 20, "0.75 eV": 9.0, "1 eV": 5.9, "1.25 eV": 2.1, "1.5 eV": 1.1, "2 eV": 0.69, "3 eV": 2.4, "5 eV": 7.8}, "colour_CIELAB": {"L*": 48, "a*": -3, "b*": -12, "C*": 12}, "sunlight_absorbed_by_an_opaque_piece_percent": 73, "daylight_through_a_10_nm_film_percent": 86, "width_of_hyperbolic_range_eV": 0.0, "absorption_of_a_small_sphere_in_water_um2_per_um3": {"400 to 700 nm": 3.9, "700 to 1350 nm": 16}, "mean_interband_ε2_from_800_to_2500_nm": 6.5}, "ground_state": {"method": "r²SCAN", "program": "dft", "energy_above_hull_meV_per_atom": 24, "magnetic_order": "none"}, "notes_on_the_results": {"notes": ["The free electrons' plasma energy is 2.23 eV (2.3 across c and 2.1 along c). With the transitions between bands, the lowest plasmon lies at 1.35 eV, where the mean ε₁ rises through zero and ε₂, with the free electrons' part, is 1.7. By axis, the lowest plasmons are: 1.35 eV across c and 1.34 eV along c.", "Up to 8 eV, the mean ε₂ of the transitions between bands has a local peak of 8.5 at 4.6 eV. It is already over 1 at 0.3 eV, the lowest energy that is looked at, so no onset is given. But it falls under 1 higher up. Counting only energies below 5 eV, it stays there longest from 1.81 eV, and that stretch ends at 2.52 eV. It is over 1 at the plasmon, so no clear window, in which it would stay under 1, opens there.", "Between 0.5 and 5 eV, a small sphere of it in water absorbs with its most prominent peak at 1.18 eV, where its cross-section for each volume is 37 μm² per μm³ and ε is −2.4 + 2.4i. The sphere's plasmon needs ε₁ near −3.5 and a small ε₂."]}, "run_times": {"this_property": ["r²SCAN single point with independent-particle optics (8 atoms, 432 k-points, 116 bands, k·p interpolation between the k-points): 2.0 min on 4 vCPUs (AMD EPYC)."]}}